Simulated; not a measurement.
{"material": "amorphous SiO₂/largely crystalline HfO₂ with an oxide layer of 75% Ca and 25% In", "family": "dipole layers between amorphous silica and largely crystalline hafnia", "design": {"dopant": "In", "codopant": "Ca", "share": 75}, "added_cations_1e14_per_cm2": {"Ca": 5.44, "In": 1.81}, "method": "Learned potentials made this structure. NEP89 quenched the two films, and PET-MAD relaxed them, and then, with every mass set to 25 u, melted the middle of the stack at 5000 K, held it at 3200 K for 4.5 ps, cooled it to 1400 K in 9 ps and then to 100 K, and relaxed it. r²SCAN at 500 eV (PAW, Γ point, dipole correction) then relaxed it for up to 12 steps, towards 0.12 eV/Å. Atoms tagged 0 stayed where the potentials put them, and those tagged 2 moved as one body. The undoped stacks' and crystalline oxides' values were calculated beforehand in the DFT code, with the same PAW files. A threshold shift is the vacuum step of a blank, which is the same stack with a layer of HfO₂, less this stack's.", "check_against_measurements": "This method missed its check: for six elements, differences between mean shifts were 0.32 V off, where 0.25 was allowed and predicting no change gives 0.44. That supports a large change's direction, and not its size. The other quantities are unchecked. No measured shift was compared for Ca. No measured shift was compared for In.", "limits": "There is no silicon channel, gate metal or fixed charge, and the layer was put at the interface by hand. The potentials have no explicit long-range electrostatics. PET-MAD's energies favour large dipoles more than r²SCAN's do, so it probably exaggerates differences between layers. The slab's free faces can set its gap. The melt's height is fixed by an assumed volume for each oxide, which the added thickness mostly repeats.", "note": "This is one small glass. Its step scatters from glass to glass by 0.6 to 1.2 V, depending on the layer, so only the mean of many is a prediction. A state's shares are as the DFT code divides it among the atoms, and another division would give other shares.", "zero_of_the_shifts": "The blank only adds HfO₂ to HfO₂, which should shift nothing, yet its vacuum step lies 0.26 ± 0.05 V from that of the stack with no layer, for an unknown cause. So the zero of these shifts is unsure by about that much, and those from the blank were mostly more negative than the measured ones.", "threshold_shift_of_all_cells_V": {"mean": -0.703, "standard_error": 0.071, "cells": 127, "mean_from_the_stack_with_no_layer": -0.442}, "r2SCAN": {"vacuum_step_hafnia_less_silica_eV": -1.774, "slab_gap_eV": 2.956, "highest_filled_state_shares": {"O": 0.95, "Si": 0.04, "Hf": 0.0, "Ca": 0.01, "In": 0.0}, "lowest_empty_state_shares": {"O": 0.49, "Si": 0.01, "Hf": 0.24, "Ca": 0.01, "In": 0.24}, "threshold_shift_V": -0.067, "largest_force_left_eV_per_angstrom": 0.108, "dopants": {"Ca": {"effective_coordination_number": 4.65, "oxygen_bond_angstrom": 2.342, "share_of_its_oxygens_on_Si": 0.65, "share_of_its_oxygens_on_Hf": 0.57}, "In": {"effective_coordination_number": 4.78, "oxygen_bond_angstrom": 2.147, "share_of_its_oxygens_on_Si": 0.3, "share_of_its_oxygens_on_Hf": 0.8}}, "Si_O_Si_bridges": 39, "oxygens_on_one_Si": 18, "O_O_bonds": 0}, "structure_from_the_learned_potentials": {"cell_angstrom": [10.5, 10.5, 29.0], "elements": "O Si O Si O O Si Si O Si O Si O O O O Si O O O O Si Si O O O Si O O O O O Si O O O O Si O O O O Si O O Si Si Si O O O Si O O Si O O O O O O Si Si O O O O O Si Si Si Si O Hf O O Hf O O O Hf Hf O O O Hf O Hf O Hf O O Hf O O O O Hf O O O O O Hf Hf O O Hf Hf O O Hf Hf O Hf O O Hf O O O O O O O O Hf O Hf O Hf O O O O O O Hf O O O Hf Hf Hf O O Ca Ca In O Ca O O Ca Ca In O O O Ca O", "tags": "00111000011111000101011110011001010101110110101111110011011000000000001111222222211212111121222212111111212122222222212111122221112212121111211111111111111111111", "positions_angstrom": [[10.264, 2.8, 5.486], [2.263, 7.018, 7.03], [3.883, 3.69, 10.834], [10.148, 5.766, 16.748], [5.06, 9.256, 10.535], [3.798, 2.827, 8.275], [10.419, 5.594, 7.526], [8.931, 3.667, 5.995], [3.517, 6.931, 6.027], [4.99, 8.106, 11.616], [6.142, 2.977, 9.574], [4.537, 2.708, 9.687], [7.236, 2.924, 11.915], [4.417, 1.162, 10.165], [2.628, 7.058, 8.611], [5.298, 7.05, 7.851], [6.586, 6.3, 8.443], [1.212, 6.432, 16.874], [7.691, 7.498, 8.508], [9.066, 6.386, 10.579], [1.378, 5.684, 6.847], [1.562, 7.969, 16.238], [5.915, 0.477, 15.993], [8.875, 2.468, 9.863], [0.528, 2.607, 19.692], [4.754, 1.205, 6.334], [3.985, 2.627, 6.671], [6.997, 0.677, 10.481], [10.168, 4.134, 16.786], [5.816, 10.239, 8.304], [1.142, 0.468, 6.116], [4.441, 8.532, 13.091], [9.658, 3.0, 8.556], [1.472, 2.75, 11.267], [2.437, 2.69, 6.122], [2.222, 0.744, 12.96], [10.167, 6.987, 8.302], [9.598, 7.863, 14.759], [3.91, 7.006, 11.053], [9.329, 6.379, 17.95], [7.506, 3.908, 5.208], [1.607, 8.246, 10.666], [5.61, 0.086, 9.862], [3.308, 9.922, 7.426], [9.566, 6.318, 15.339], [5.055, 7.336, 6.264], [0.603, 9.447, 9.99], [9.055, 7.442, 9.372], [6.301, 5.786, 9.927], [5.304, 6.656, 15.487], [9.578, 8.885, 9.931], [2.349, 4.112, 11.466], [1.452, 8.335, 6.522], [1.031, 9.946, 8.523], [2.505, 6.913, 10.201], [0.677, 0.167, 11.006], [5.306, 8.948, 6.04], [2.53, 4.421, 13.019], [8.096, 8.436, 14.616], [5.923, 6.235, 5.398], [10.247, 4.506, 8.708], [1.723, 9.815, 7.101], [6.281, 4.722, 5.97], [6.855, 5.044, 7.459], [4.933, 3.802, 6.042], [8.547, 2.899, 7.378], [9.44, 5.187, 6.305], [0.447, 2.175, 7.971], [0.943, 2.064, 6.401], [4.836, 10.209, 6.999], [0.978, 1.37, 12.102], [7.364, 2.295, 10.457], [10.199, 1.635, 12.99], [6.145, 7.911, 14.241], [0.658, 6.432, 23.728], [0.653, 8.874, 23.79], [9.407, 2.486, 23.367], [2.404, 6.481, 21.769], [4.153, 6.431, 23.726], [2.405, 1.233, 21.785], [2.404, 7.727, 23.358], [6.102, 4.388, 18.826], [7.797, 0.247, 20.165], [9.404, 9.206, 21.976], [2.412, 2.929, 16.018], [5.907, 2.486, 23.367], [4.142, 5.107, 20.193], [5.922, 0.671, 19.483], [9.846, 1.597, 17.625], [1.069, 2.85, 17.625], [5.901, 6.485, 21.769], [7.426, 1.027, 15.904], [0.657, 5.068, 22.251], [2.405, 3.951, 21.97], [7.656, 8.874, 23.792], [0.655, 3.63, 23.786], [8.116, 7.983, 19.96], [9.404, 7.729, 23.36], [7.28, 2.344, 18.654], [2.335, 4.196, 18.496], [3.53, 7.762, 19.302], [5.028, 4.163, 14.081], [3.964, 10.477, 20.158], [9.62, 1.168, 19.653], [4.155, 10.32, 22.268], [1.012, 7.847, 19.538], [9.408, 6.481, 21.773], [8.259, 2.728, 16.885], [7.656, 10.322, 22.27], [5.906, 3.956, 21.972], [7.656, 1.188, 23.744], [2.405, 2.483, 23.368], [0.655, 10.32, 22.268], [9.409, 3.952, 21.968], [7.658, 5.068, 22.249], [0.658, 1.186, 23.744], [4.153, 8.872, 23.788], [9.751, 6.934, 19.766], [4.156, 1.186, 23.743], [4.814, 1.486, 15.33], [4.724, 2.584, 19.23], [0.588, 10.383, 20.07], [7.853, 3.421, 15.019], [5.906, 9.21, 21.98], [7.658, 3.63, 23.782], [5.906, 1.237, 21.785], [5.904, 7.728, 23.358], [7.165, 5.989, 13.749], [6.404, 4.79, 15.318], [5.904, 9.176, 18.972], [4.155, 5.067, 22.251], [2.404, 9.206, 21.977], [7.4, 5.228, 20.137], [9.406, 1.232, 21.787], [7.393, 4.514, 17.242], [7.653, 6.433, 23.722], [0.615, 5.38, 20.204], [2.452, 6.044, 19.597], [2.452, 1.363, 18.214], [4.974, 4.058, 16.884], [4.154, 3.629, 23.784], [2.337, 9.423, 19.273], [4.031, 2.344, 17.13], [6.281, 7.447, 19.89], [5.769, 6.375, 18.348], [6.495, 7.703, 12.094], [8.188, 1.789, 13.587], [2.058, 8.954, 13.114], [2.722, 2.547, 20.057], [5.304, 0.669, 17.511], [3.214, 5.366, 14.983], [5.715, 9.441, 15.546], [2.51, 7.642, 14.996], [5.87, 4.797, 11.815], [4.738, 8.133, 17.258], [8.498, 6.843, 12.391], [0.154, 8.659, 15.725], [1.9, 5.46, 10.631], [10.179, 7.785, 13.242], [3.433, 2.402, 13.853], [2.295, 8.982, 17.28]]}, "structure_after_r2SCAN": {"cell_angstrom": [10.5, 10.5, 29.0], "elements": "O Si O Si O O Si Si O Si O Si O O O O Si O O O O Si Si O O O Si O O O O O Si O O O O Si O O O O Si O O Si Si Si O O O Si O O Si O O O O O O Si Si O O O O O Si Si Si Si O Hf O O Hf O O O Hf Hf O O O Hf O Hf O Hf O O Hf O O O O Hf O O O O O Hf Hf O O Hf Hf O O Hf Hf O Hf O O Hf O O O O O O O O Hf O Hf O Hf O O O O O O Hf O O O Hf Hf Hf O O Ca Ca In O Ca O O Ca Ca In O O O Ca O", "tags": "00111000011111000101011110011001010101110110101111110011011000000000001111222222211212111121222212111111212122222222212111122221112212121111211111111111111111111", "positions_angstrom": [[10.264, 2.8, 5.486], [2.263, 7.018, 7.03], [3.892, 3.702, 10.831], [10.228, 5.998, 16.715], [5.013, 9.27, 10.496], [3.798, 2.827, 8.275], [10.419, 5.594, 7.526], [8.931, 3.667, 5.995], [3.517, 6.931, 6.027], [5.012, 8.137, 11.592], [6.149, 2.971, 9.561], [4.544, 2.718, 9.684], [7.205, 2.916, 11.916], [4.417, 1.178, 10.169], [2.628, 7.058, 8.611], [5.298, 7.05, 7.851], [6.586, 6.3, 8.443], [1.287, 6.654, 16.81], [7.691, 7.498, 8.508], [9.063, 6.41, 10.587], [1.378, 5.684, 6.847], [1.617, 8.192, 16.173], [5.97, 0.652, 15.986], [8.871, 2.466, 9.861], [0.651, 2.831, 19.695], [4.754, 1.205, 6.334], [3.985, 2.627, 6.671], [6.99, 0.672, 10.48], [10.252, 4.368, 16.755], [5.816, 10.239, 8.304], [1.142, 0.468, 6.116], [4.468, 8.602, 13.057], [9.658, 3.0, 8.556], [1.456, 2.792, 11.199], [2.437, 2.69, 6.122], [2.225, 0.896, 12.98], [10.167, 6.987, 8.302], [9.636, 8.077, 14.728], [3.916, 7.023, 11.072], [9.44, 6.608, 17.942], [7.506, 3.908, 5.208], [1.614, 8.245, 10.654], [5.601, 0.098, 9.855], [3.308, 9.922, 7.426], [9.614, 6.536, 15.318], [5.055, 7.336, 6.264], [0.618, 9.449, 9.991], [9.059, 7.456, 9.369], [6.296, 5.796, 9.926], [5.328, 6.84, 15.469], [9.59, 8.898, 9.941], [2.346, 4.137, 11.421], [1.452, 8.335, 6.522], [1.031, 9.946, 8.523], [2.52, 6.926, 10.196], [0.763, 0.146, 11.036], [5.306, 8.948, 6.04], [2.504, 4.475, 12.971], [8.132, 8.646, 14.578], [5.923, 6.235, 5.398], [10.247, 4.506, 8.708], [1.723, 9.815, 7.101], [6.281, 4.722, 5.97], [6.855, 5.044, 7.459], [4.933, 3.802, 6.042], [8.547, 2.899, 7.378], [9.44, 5.187, 6.305], [0.447, 2.175, 7.971], [0.943, 2.064, 6.401], [4.836, 10.209, 6.999], [0.985, 1.436, 12.066], [7.362, 2.288, 10.457], [10.167, 1.69, 12.892], [6.184, 8.067, 14.208], [0.79, 6.658, 23.719], [0.785, 9.1, 23.781], [9.54, 2.712, 23.358], [2.536, 6.708, 21.761], [4.286, 6.657, 23.718], [2.537, 1.46, 21.777], [2.536, 7.954, 23.35], [6.188, 4.592, 18.809], [7.918, 0.499, 20.147], [9.537, 9.432, 21.968], [2.488, 3.138, 16.004], [6.039, 2.712, 23.358], [4.273, 5.334, 20.173], [6.03, 0.867, 19.453], [9.924, 1.863, 17.641], [1.148, 3.1, 17.609], [6.034, 6.712, 21.76], [7.483, 1.195, 15.935], [0.789, 5.295, 22.242], [2.537, 4.178, 21.961], [7.788, 9.1, 23.783], [0.788, 3.857, 23.777], [8.244, 8.188, 19.987], [9.537, 7.956, 23.351], [7.29, 2.566, 18.6], [2.428, 4.425, 18.481], [3.645, 7.99, 19.268], [5.026, 4.357, 14.064], [4.082, 10.689, 20.141], [9.753, 1.381, 19.652], [4.287, 10.547, 22.259], [1.127, 8.081, 19.508], [9.54, 6.708, 21.764], [8.312, 2.946, 16.866], [7.789, 10.548, 22.261], [6.039, 4.183, 21.964], [7.789, 1.415, 23.736], [2.538, 2.71, 23.359], [0.787, 10.547, 22.259], [9.541, 4.178, 21.959], [7.791, 5.294, 22.24], [0.791, 1.413, 23.735], [4.286, 9.098, 23.779], [9.882, 7.153, 19.752], [4.289, 1.412, 23.734], [4.889, 1.683, 15.321], [4.79, 2.784, 19.209], [0.726, 10.61, 20.062], [7.858, 3.581, 14.995], [6.039, 9.436, 21.971], [7.791, 3.857, 23.773], [6.038, 1.464, 21.777], [6.037, 7.954, 23.35], [7.205, 6.151, 13.768], [6.418, 4.962, 15.312], [6.052, 9.374, 18.964], [4.287, 5.294, 22.242], [2.536, 9.433, 21.968], [7.503, 5.428, 20.119], [9.538, 1.459, 21.778], [7.481, 4.74, 17.211], [7.786, 6.66, 23.714], [0.74, 5.611, 20.195], [2.58, 6.266, 19.583], [2.52, 1.559, 18.181], [5.064, 4.237, 16.893], [4.287, 3.855, 23.775], [2.449, 9.65, 19.22], [4.103, 2.535, 17.113], [6.416, 7.642, 19.875], [5.883, 6.59, 18.323], [6.541, 7.814, 12.055], [8.203, 1.888, 13.62], [2.096, 9.12, 13.012], [2.818, 2.741, 20.033], [5.342, 0.82, 17.498], [3.204, 5.587, 14.851], [5.762, 9.635, 15.482], [2.507, 7.857, 14.893], [5.897, 4.817, 11.822], [4.849, 8.325, 17.25], [8.546, 6.963, 12.393], [0.187, 8.878, 15.705], [1.908, 5.475, 10.586], [10.212, 7.971, 13.21], [3.436, 2.547, 13.871], [2.392, 9.165, 17.226]]}, "run_times": ["melt and quench of 2 cells with the learned potential PET-MAD, 64 runs (161 atoms): 2,178 to 7,550 s each on 4 vCPUs (AMD EPYC, Intel Xeon).", "r²SCAN relaxation, 127 runs (161 atoms): 115 to 838 s each on 16 vCPUs (AMD EPYC, Intel Xeon).", "HSE06 single point, 4 runs (161 atoms): 594 to 730 s each on 16 vCPUs (AMD EPYC)."]}